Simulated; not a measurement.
{"formula": "InAl2As3", "space_group": "Cc", "property": "band gap under pressure", "method": {"name": "r²SCAN+rVV10, from cells of slightly less and more volume with the shape and atoms relaxed, at 0 K", "program": "dft", "known_error": "In our tests of r²SCAN on nine mostly stiff crystals without moments, the gap's dE/d ln V was on average 1.0 eV from the measured one and its dE/dP 7 meV per GPa, though a soft crystal's error per GPa can be many times that."}, "notes": ["The remaining notes are on the crystal's structure and ground state.", "The gap in r²SCAN+rVV10 is typically 20 to 30% too narrow, by our tests."], "structure": {"cell": {"a": 7.094, "b": 12.305, "c": 7.089, "beta": 109.35}, "sites": [["In", "4a", 0, 0.0863, 0], ["Al", "4a", 0.0007, 0.2534, 0.5007], ["Al", "4a", 0.0005, 0.4172, 1.0001], ["As", "4a", 0.1076, 0.4178, 0.3676], ["As", "4a", 0.1329, 0.2605, 0.8694], ["As", "4a", 0.1367, 0.0926, 0.3902]], "relaxed_in": "r²SCAN+rVV10", "starting_structure": "a calculated one from the Alexandria database"}, "values": {"gap_slope_with_pressure_meV_per_GPa": null, "gap_slope_with_log_volume_eV": null, "least_direct_gap_slope_with_log_volume_eV": -7.22, "hydrostatic_bulk_modulus_GPa": 71.4}, "ground_state": {"method": "r²SCAN+rVV10", "program": "dft", "energy_above_hull_meV_per_atom": 3, "band_gap_eV": 1.74, "magnetic_order": "none"}, "notes_on_the_results": {"notes": ["With 2% less and more volume (steps of 0.02 in ln V), and the shape and atoms relaxed, the pressure changes by +1.49 and −1.37 GPa, which is a bulk modulus of 71.4 GPa. Each 1% of volume changes a by 0.33%, b by 0.34% and c by 0.33%, and the angles too.", "The r²SCAN+rVV10 gap changes by −9 meV when squeezed and by −144 meV when stretched. Those make no single slope, as the bottom of the conduction bands moves to another k-point when squeezed. The squeezed side alone gives a dE/d ln V of 0.44 eV and the stretched side −7.20, and neither counts as a result.", "The least direct gap changes by +145 meV when squeezed and by −144 meV when stretched, so its dE/d ln V is −7.22 eV and its dE/dP is 101.0 meV per GPa."]}, "run_times": {"this_property": ["r²SCAN+rVV10 relaxation in a fixed cell, 7 runs (12 atoms, 135 k-points): from 26 s (2 steps) to 79 s (4 steps) on 16 vCPUs, summing to 5.6 min.", "r²SCAN+rVV10 single point with band energies, 3 runs (12 atoms, 36 k-points): from 18 s (bands at 25 k-points) to 54 s (bands at 24 k-points) on 4 vCPUs (AMD EPYC), summing to 2.1 min.", "Together these used 98 vCPU-minutes."]}}